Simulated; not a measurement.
{"formula": "K4IrH6", "space_group": "Im-3m", "property": "relaxed structure and formation energy", "method": {"name": "r²SCAN", "program": "dft", "known_error": "On compounds other than oxides and halides in our tests, it missed measured formation enthalpies by 0.06 eV per atom and volumes by 1.6% on average. Its competing phases and elements may have used any of our builds. Put on one zero, their energies agreed within 0.13 meV per atom in nine of ten, but about one magnetic run in fifty ended in another state."}, "notes": ["A learned potential took the relaxation's first steps, and DFT finished it. No distortion of lower symmetry was looked for, except any that an order of spins or orbitals brings, so the crystal may be unstable against one.", "The values with spin–orbit coupling rest on a further run, with no atom moved. All the others leave it out.", "The hull is built from a list of measured and predicted phases of these elements, in the same method. Most of those were relaxed by a learned potential and then loosely by DFT, which in a few left the potential's cell as it was.", "In our tests the cohesive energies of 22 transition metals missed by 0.4 eV per atom on average, and a compound carries its elements' errors in proportion.", "The states at the Fermi level are averaged over about 0.1 eV.", "The formation energy leaves out zero-point energy, which matters with so much hydrogen.", "The formation energy is relative to bcc K, fcc Ir and H₂ molecules."], "values": {"formation_energy_eV_per_atom": -0.357, "energy_above_hull_meV_per_atom": 68, "cohesive_energy_eV_per_atom": 2.59, "band_gap_eV": 0.0, "states_at_fermi_level_per_eV_per_atom": 0.21, "unenhanced_sommerfeld_coefficient_mJ_per_K2_per_mol_of_atoms": 0.5, "density_g_per_cm3": 2.4, "volume_Å3_per_atom": 22.28, "magnetic_order": "none", "formation_energy_with_spin_orbit_eV_per_atom": -0.356, "band_gap_with_spin_orbit_eV": 0.0, "states_at_fermi_level_with_spin_orbit_per_eV_per_atom": 0.21, "dimensions_of_bonding": 3, "is_polar": false, "nearest_neighbours_Å": {"Ir–H": 1.69, "K–H": 2.8}, "neighbours": {"K": "6 H at 2.80 Å", "Ir": "6 H at 1.69 Å [IrH₆ octahedron]", "H": "1 Ir at 1.69 Å and 4 K at 2.80 Å"}, "shortest_distances_of_other_pairs_Å": {"K–Ir": 3.41, "K–K": 3.94}, "lowest_mixture_of_other_formulas": [{"formula": "K3IrH6", "space_group": "Fm-3m", "share_of_atoms": 0.909, "formation_energy_eV_per_atom": -0.468, "structure_is_from": "OQMD"}, {"formula": "K", "share_of_atoms": 0.091}], "energy_above_that_mixture_meV_per_atom": 68}, "structure": {"cell": {"a": 7.884}, "sites": [["K", "8c", 0.25, 0.25, 0.25], ["Ir", "2a", 0, 0, 0], ["H", "12e", 0.2138, 0, 0]], "relaxed_in": "r²SCAN", "before_relaxation": {"source": "a calculated one from the Alexandria database", "space_group": "P4/mnc", "cell": {"a": 7.795, "c": 7.847}, "sites": [["K", "8g", 0.218, 0.718, 0.25], ["Ir", "2a", 0, 0, 0], ["H", "4e", 0, 0, 0.2167], ["H", "8h", 0.0292, 0.2162, 0]]}}, "notes_on_the_results": {"notes": ["The crystal's relaxation began in space group P4/mnc with 22 atoms in the primitive cell, and ended within 0.03 Å of the higher symmetry of space group Im-3m.", "No other structure of this formula was found to lie lower.", "No moments survive from a start with parallel spins.", "Its Fermi level lies about 1.1 eV above a gap of about 1.5 eV, with 1 electron between them for every 11 atoms."]}, "run_times": {"relaxation_and_ground_state": ["The learned potential PET-MAD, first guess at the structure, which DFT may not use (22 atoms): 10 s on 4 vCPUs (Intel Xeon).", "r²SCAN single point, 6 runs: from 4 s (11 atoms, 5×5×5 k-mesh, light settings) to 19 s (22 atoms, 3×3×3 k-mesh, spin-polarised) on 4 vCPUs (Intel Xeon), summing to 59 s.", "r²SCAN single point (22 atoms, 5×5×5 k-mesh, spin-polarised, light settings): 8 s on 16 vCPUs (AMD EPYC).", "r²SCAN relaxation, 3 runs (22 atoms): from 9 s (5×5×5 k-mesh, 2 steps) to 22 s (5×5×5 k-mesh, 7 steps) on 16 vCPUs (Intel Xeon), summing to 43 s.", "r²SCAN relaxation (11 atoms, 6×6×6 k-mesh, 2 steps): 5 s on 4 vCPUs (Intel Xeon).", "r²SCAN single point with band energies (11 atoms, 6×6×6 k-mesh, bands at 50 k-points): 11 s on 4 vCPUs (Intel Xeon).", "r²SCAN single point with density of states (11 atoms, 5×5×5 k-mesh, 10×10×10 k-mesh for the density of states): 15 s on 4 vCPUs (Intel Xeon).", "r²SCAN+SOC single point with density of states (11 atoms, 5×5×5 k-mesh, 10×10×10 k-mesh for the density of states): 10 s on 16 vCPUs (Intel Xeon).", "Together these used 23 vCPU-minutes."]}}